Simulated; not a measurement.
{"formula": "Ta6Mo5Pt", "space_group": "Immm", "property": "electric field gradients and quadrupole couplings", "method": {"name": "r²SCAN", "program": "dft", "known_error": "These runs use's own PAW data, which differ from the ground state's."}, "notes": ["The gradients are for atoms at rest. Vzz is the tensor's principal value of largest size. A coupling is the size of eQVzz/h, for the isotope's tabulated quadrupole moment Q (Stone, IAEA, INDC(NDS)-0833, 2021). A site's number counts its element's sites in the structure's order.", "Spin–orbit coupling is left out, which can move the gradients at and beside Ta and Pt. In our tests it moved some heavy elements' by next to nothing, and Bi's in Bi₂Se₃ by over half.", "We haven't compared a gradient at Pt with measurement, so the known error doesn't cover it."], "caution": "Some of these results are doubtful; see the notes after them.", "values": {"sites": {"Ta1": {"Vzz_1e21_V_per_m2": 2.87, "asymmetry": 0.18, "isotope": "181Ta", "quadrupole_coupling_size_MHz": 220, "highest_NQR_line_MHz": 46.9}, "Ta2": {"Vzz_1e21_V_per_m2": 2.89, "asymmetry": 0.95, "isotope": "181Ta", "quadrupole_coupling_size_MHz": 222, "highest_NQR_line_MHz": 42.9}, "Mo1": {"Vzz_1e21_V_per_m2": 13.8, "asymmetry": 0.16, "isotope": "95Mo", "quadrupole_coupling_size_MHz": 7.32, "highest_NQR_line_MHz": 2.18}, "Mo2": {"Vzz_1e21_V_per_m2": 0.71, "asymmetry": 0.41, "isotope": "95Mo", "quadrupole_coupling_size_MHz": 0.379, "highest_NQR_line_MHz": 0.11}, "Mo3": {"Vzz_1e21_V_per_m2": -7.05, "asymmetry": 0.11, "isotope": "95Mo", "quadrupole_coupling_size_MHz": 3.75, "highest_NQR_line_MHz": 1.12}, "Pt": {"Vzz_1e21_V_per_m2": 4.97, "asymmetry": 0.28, "Vzz_axis": "along b"}}}, "structure": {"cell": {"a": 4.549, "b": 6.421, "c": 13.636}, "sites": [["Ta", "4g", 0, 0.2422, 0], ["Ta", "8l", 0, 0.254, 0.3308], ["Mo", "2b", 0, 0.5, 0.5], ["Mo", "4i", 0, 0, 0.1672], ["Mo", "4j", 0.5, 0, 0.3371], ["Pt", "2c", 0.5, 0.5, 0]], "relaxed_in": "r²SCAN", "starting_structure": "a calculated one from the Alexandria database"}, "ground_state": {"method": "r²SCAN", "program": "dft", "energy_above_hull_meV_per_atom": 0, "magnetic_order": "none"}, "notes_on_the_results": {"notes": ["At Pt, a coarser mesh of k-points changes the gradient by 10%.", "By Löwdin's projections in the DFT code, Pt's d orbitals hold 8.74 electrons, and dxy + dx²−y² − (dxz + dyz)/2 − dz² is +0.02, with z along the axis of Vzz. These counts move charge from anions to cations, so they compare only between sites with like neighbours, and to about 0.03 electron. A positive imbalance makes Vzz more positive, but uneven p orbitals, which aren't counted, often outweigh it.", "The gradient at Pt is what is left of large parts that cancel.", "At Ta1, Ta2, Mo1, Mo2 and Mo3, a coarser mesh of k-points may change the gradient by up to a quarter, or by 0.04 × 10²¹ V/m² where it is small.", "Where the asymmetry is near 1, Vzz's sign and axis say little."]}, "run_times": {"this_property": ["r²SCAN single point with electric field gradients (12 atoms, 960 k-points): 1.8 min on 4 vCPUs (Intel Xeon).", "r²SCAN single point with electric field gradients on a coarser k-mesh as a check (12 atoms, 480 k-points): 81 s on 4 vCPUs (Intel Xeon).", "r²SCAN single point (12 atoms, 480 k-points): 18 s on 16 vCPUs (AMD EPYC).", "Together these used 18 vCPU-minutes."]}}